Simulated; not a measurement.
{"series": "Ions by the loss of OH from Se(OH)X, in the gas", "what_changes": "the ligand X", "about": "These values are gathered from the members' own records, and the series may have further members that aren't given here. A pair of members is compared in the methods that have both. The methods disagree on it if two put it in opposite orders, each by more than any stated margin, and it's otherwise too close to tell if one is within that margin. Signs are counted likewise. A percentage is null where the mean size is within the margin. Agreement between methods doesn't show that they're right.", "quantities": [{"quantity": "the threshold at 0 K of dissociative attachment, with the electron on what is lost, in eV", "methods_and_checks": ["A threshold is the least energy that an electron has to bring for the parts at rest, with no barrier or resonance calculated, and a negative one means that the step gives out energy. Single points in PySCF, in a triple-zeta basis with diffuse functions (quadruple zeta for CCSD(T)), on ωB97X-D3(BJ) structures, with a shared spin–orbit shift and, unless the value is vertical, zero-point energy. A member may never have been made. Each ion has the lowest form that any start reached. Other isomers weren't searched for, and may lie lower. Thresholds of attachment aren't checked against measurements."], "members": [{"member": "e⁻ + Se(NMe2)(OH) → Se(NMe2) + OH⁻ (X = NMe2, dimethylamido)", "ωB97M-V": 0.87, "PBE0-D3(BJ)": 0.91, "r²SCAN-D4": 0.85, "B2GP-PLYP-D3(BJ)": 0.78, "CCSD(T)": 0.86}, {"member": "e⁻ + Se(NEtMe)(OH) → Se(NEtMe) + OH⁻ (X = NEtMe, ethylmethylamido)", "ωB97M-V": 0.87, "PBE0-D3(BJ)": 0.91, "r²SCAN-D4": 0.84, "B2GP-PLYP-D3(BJ)": 0.77, "CCSD(T)": 0.86}, {"member": "e⁻ + Se(NEt2)(OH) → Se(NEt2) + OH⁻ (X = NEt2, diethylamido)", "ωB97M-V": 0.85, "PBE0-D3(BJ)": 0.89, "r²SCAN-D4": 0.83, "B2GP-PLYP-D3(BJ)": 0.75, "CCSD(T)": 0.83}, {"member": "e⁻ + Se(OH)2 → Se(OH) + OH⁻ (X = OH, hydroxo)", "ωB97M-V": 1.14, "PBE0-D3(BJ)": 1.23, "r²SCAN-D4": 1.19, "B2GP-PLYP-D3(BJ)": 1.07, "CCSD(T)": 1.12}, {"member": "e⁻ + Se(OH)(OMe) → Se(OMe) + OH⁻ (X = OMe, methoxo)", "ωB97M-V": 1.14, "PBE0-D3(BJ)": 1.21, "r²SCAN-D4": 1.17, "B2GP-PLYP-D3(BJ)": 1.07, "CCSD(T)": 1.12}, {"member": "e⁻ + Se(OH)(OEt) → Se(OEt) + OH⁻ (X = OEt, ethoxo)", "ωB97M-V": 1.14, "PBE0-D3(BJ)": 1.21, "r²SCAN-D4": 1.16, "B2GP-PLYP-D3(BJ)": 1.07, "CCSD(T)": 1.13}, {"member": "e⁻ + Se(OH)(OiPr) → Se(OiPr) + OH⁻ (X = OiPr, isopropoxo)", "ωB97M-V": 1.12, "PBE0-D3(BJ)": 1.19, "r²SCAN-D4": 1.15, "B2GP-PLYP-D3(BJ)": 1.04, "CCSD(T)": 1.1}, {"member": "e⁻ + Se(OH)(OtBu) → Se(OtBu) + OH⁻ (X = OtBu, tert-butoxo)", "ωB97M-V": 1.13, "PBE0-D3(BJ)": 1.2, "r²SCAN-D4": 1.15, "B2GP-PLYP-D3(BJ)": 1.05, "CCSD(T)": 1.11}], "agreement": {"margin": 0.05, "all methods": {"on_each_member's_sign": {"agree": 8, "disagree": 0}, "on_each_pair's_order": {"agree": 15, "disagree": 0, "too_close_to_tell": 13}}, "PBE0-D3(BJ) against ωB97M-V": {"on_each_member's_sign": {"agree": 8, "disagree": 0}, "on_each_pair's_order": {"agree": 15, "disagree": 0, "too_close_to_tell": 13}, "mean_difference": 0.0613, "mean_absolute_difference_as_percent_of_the_mean_size": 5.9, "mean_absolute_difference_in_changes_between_members_as_percent_of_their_mean_size": 14.0}, "r²SCAN-D4 against ωB97M-V": {"on_each_member's_sign": {"agree": 8, "disagree": 0}, "on_each_pair's_order": {"agree": 15, "disagree": 0, "too_close_to_tell": 13}, "mean_difference": 0.01, "mean_absolute_difference_as_percent_of_the_mean_size": 2.7, "mean_absolute_difference_in_changes_between_members_as_percent_of_their_mean_size": 22.9}, "B2GP-PLYP-D3(BJ) against ωB97M-V": {"on_each_member's_sign": {"agree": 8, "disagree": 0}, "on_each_pair's_order": {"agree": 15, "disagree": 0, "too_close_to_tell": 13}, "mean_difference": -0.0825, "mean_absolute_difference_as_percent_of_the_mean_size": 8.0, "mean_absolute_difference_in_changes_between_members_as_percent_of_their_mean_size": 10.0}, "CCSD(T) against ωB97M-V": {"on_each_member's_sign": {"agree": 8, "disagree": 0}, "on_each_pair's_order": {"agree": 15, "disagree": 0, "too_close_to_tell": 13}, "mean_difference": -0.0162, "mean_absolute_difference_as_percent_of_the_mean_size": 1.6, "mean_absolute_difference_in_changes_between_members_as_percent_of_their_mean_size": 3.6}}}, {"quantity": "the threshold at 0 K of dissociative ionisation, in eV", "methods_and_checks": ["A threshold is the least energy that an electron has to bring for the parts at rest, with no barrier or resonance calculated, and a negative one means that the step gives out energy. Single points in PySCF, in a triple-zeta basis with diffuse functions (quadruple zeta for CCSD(T)), on ωB97X-D3(BJ) structures, with a shared spin–orbit shift and, unless the value is vertical, zero-point energy. A member may never have been made. Each ion has the lowest form that any start reached. Other isomers weren't searched for, and may lie lower. The check that follows covers only the members that are marked as within it. On 16 measured thresholds of dissociative ionisation (of halomethanes, three hydrides and three carbonyls), ωB97M-V is off by a mean of 0.25 eV (2.1%), which passes the limit of 3% that was set beforehand, as do its trends."], "members": [{"member": "e⁻ + Se(NMe2)(OH) → Se(NMe2)⁺ + OH + 2 e⁻ (X = NMe2, dimethylamido)", "ωB97M-V": 10.33, "PBE0-D3(BJ)": 10.29, "r²SCAN-D4": 10.23, "B2GP-PLYP-D3(BJ)": 10.16, "CCSD(T)": 10.23}, {"member": "e⁻ + Se(NEtMe)(OH) → Se(NEtMe)⁺ + OH + 2 e⁻ (X = NEtMe, ethylmethylamido)", "ωB97M-V": 10.2, "PBE0-D3(BJ)": 10.13, "r²SCAN-D4": 10.07, "B2GP-PLYP-D3(BJ)": 10.03, "CCSD(T)": 10.11}, {"member": "e⁻ + Se(NEt2)(OH) → Se(NEt2)⁺ + OH + 2 e⁻ (X = NEt2, diethylamido)", "ωB97M-V": 10.07, "PBE0-D3(BJ)": 9.99, "r²SCAN-D4": 9.92, "B2GP-PLYP-D3(BJ)": 9.91, "CCSD(T)": 10.0}, {"member": "e⁻ + Se(OH)2 → Se(OH)⁺ + OH + 2 e⁻ (X = OH, hydroxo)", "ωB97M-V": 11.97, "PBE0-D3(BJ)": 11.9, "r²SCAN-D4": 11.88, "B2GP-PLYP-D3(BJ)": 11.89, "CCSD(T)": 12.04}, {"member": "e⁻ + Se(OH)(OMe) → Se(OMe)⁺ + OH + 2 e⁻ (X = OMe, methoxo)", "ωB97M-V": 11.58, "PBE0-D3(BJ)": 11.49, "r²SCAN-D4": 11.43, "B2GP-PLYP-D3(BJ)": 11.45, "CCSD(T)": 11.64}, {"member": "e⁻ + Se(OH)(OEt) → Se(OEt)⁺ + OH + 2 e⁻ (X = OEt, ethoxo)", "ωB97M-V": 11.4, "PBE0-D3(BJ)": 11.28, "r²SCAN-D4": 11.22, "B2GP-PLYP-D3(BJ)": 11.27, "CCSD(T)": 11.48}, {"member": "e⁻ + Se(OH)(OiPr) → Se(OiPr)⁺ + OH + 2 e⁻ (X = OiPr, isopropoxo)", "ωB97M-V": 11.22, "PBE0-D3(BJ)": 11.1, "r²SCAN-D4": 11.02, "B2GP-PLYP-D3(BJ)": 11.08, "CCSD(T)": 11.3}, {"member": "e⁻ + Se(OH)(OtBu) → Se(OtBu)⁺ + OH + 2 e⁻ (X = OtBu, tert-butoxo)", "ωB97M-V": 11.05, "PBE0-D3(BJ)": 10.92, "r²SCAN-D4": 10.83, "B2GP-PLYP-D3(BJ)": 10.9, "CCSD(T)": 11.14}], "agreement": {"margin": 0.05, "all methods": {"on_each_member's_sign": {"agree": 8, "disagree": 0}, "on_each_pair's_order": {"agree": 28, "disagree": 0}}, "PBE0-D3(BJ) against ωB97M-V": {"on_each_member's_sign": {"agree": 8, "disagree": 0}, "on_each_pair's_order": {"agree": 28, "disagree": 0}, "mean_difference": -0.09, "mean_absolute_difference_as_percent_of_the_mean_size": 0.8, "mean_absolute_difference_in_changes_between_members_as_percent_of_their_mean_size": 4.4}, "r²SCAN-D4 against ωB97M-V": {"on_each_member's_sign": {"agree": 8, "disagree": 0}, "on_each_pair's_order": {"agree": 28, "disagree": 0}, "mean_difference": -0.153, "mean_absolute_difference_as_percent_of_the_mean_size": 1.4, "mean_absolute_difference_in_changes_between_members_as_percent_of_their_mean_size": 6.6}, "B2GP-PLYP-D3(BJ) against ωB97M-V": {"on_each_member's_sign": {"agree": 8, "disagree": 0}, "on_each_pair's_order": {"agree": 28, "disagree": 0}, "mean_difference": -0.141, "mean_absolute_difference_as_percent_of_the_mean_size": 1.3, "mean_absolute_difference_in_changes_between_members_as_percent_of_their_mean_size": 3.9}, "CCSD(T) against ωB97M-V": {"on_each_member's_sign": {"agree": 8, "disagree": 0}, "on_each_pair's_order": {"agree": 28, "disagree": 0}, "mean_difference": 0.015, "mean_absolute_difference_as_percent_of_the_mean_size": 0.7, "mean_absolute_difference_in_changes_between_members_as_percent_of_their_mean_size": 11.2}}}, {"quantity": "the threshold at 0 K of dissociative attachment, with the electron on what remains, in eV", "methods_and_checks": ["A threshold is the least energy that an electron has to bring for the parts at rest, with no barrier or resonance calculated, and a negative one means that the step gives out energy. Single points in PySCF, in a triple-zeta basis with diffuse functions (quadruple zeta for CCSD(T)), on ωB97X-D3(BJ) structures, with a shared spin–orbit shift and, unless the value is vertical, zero-point energy. A member may never have been made. Each ion has the lowest form that any start reached. Other isomers weren't searched for, and may lie lower. Thresholds of attachment aren't checked against measurements."], "members": [{"member": "e⁻ + Se(NMe2)(OH) → Se(NMe2)⁻ + OH (X = NMe2, dimethylamido)", "ωB97M-V": 1.17, "PBE0-D3(BJ)": 1.18, "r²SCAN-D4": 1.13, "B2GP-PLYP-D3(BJ)": 1.16, "CCSD(T)": 1.15}, {"member": "e⁻ + Se(NEtMe)(OH) → Se(NEtMe)⁻ + OH (X = NEtMe, ethylmethylamido)", "ωB97M-V": 1.13, "PBE0-D3(BJ)": 1.13, "r²SCAN-D4": 1.09, "B2GP-PLYP-D3(BJ)": 1.12, "CCSD(T)": 1.1}, {"member": "e⁻ + Se(NEt2)(OH) → Se(NEt2)⁻ + OH (X = NEt2, diethylamido)", "ωB97M-V": 1.08, "PBE0-D3(BJ)": 1.09, "r²SCAN-D4": 1.04, "B2GP-PLYP-D3(BJ)": 1.07, "CCSD(T)": 1.05}, {"member": "e⁻ + Se(OH)2 → Se(OH)⁻ + OH (X = OH, hydroxo)", "ωB97M-V": 1.13, "PBE0-D3(BJ)": 1.13, "r²SCAN-D4": 1.12, "B2GP-PLYP-D3(BJ)": 1.11, "CCSD(T)": 1.13}, {"member": "e⁻ + Se(OH)(OMe) → Se(OMe)⁻ + OH (X = OMe, methoxo)", "ωB97M-V": 1.03, "PBE0-D3(BJ)": 1.03, "r²SCAN-D4": 1.02, "B2GP-PLYP-D3(BJ)": 1.03, "CCSD(T)": 1.05}, {"member": "e⁻ + Se(OH)(OEt) → Se(OEt)⁻ + OH (X = OEt, ethoxo)", "ωB97M-V": 1.02, "PBE0-D3(BJ)": 1.03, "r²SCAN-D4": 1.02, "B2GP-PLYP-D3(BJ)": 1.02, "CCSD(T)": 1.03}, {"member": "e⁻ + Se(OH)(OiPr) → Se(OiPr)⁻ + OH (X = OiPr, isopropoxo)", "ωB97M-V": 1.02, "PBE0-D3(BJ)": 1.03, "r²SCAN-D4": 1.02, "B2GP-PLYP-D3(BJ)": 1.02, "CCSD(T)": 1.03}, {"member": "e⁻ + Se(OH)(OtBu) → Se(OtBu)⁻ + OH (X = OtBu, tert-butoxo)", "ωB97M-V": 1.06, "PBE0-D3(BJ)": 1.07, "r²SCAN-D4": 1.06, "B2GP-PLYP-D3(BJ)": 1.06, "CCSD(T)": 1.06}], "agreement": {"margin": 0.05, "all methods": {"on_each_member's_sign": {"agree": 8, "disagree": 0}, "on_each_pair's_order": {"agree": 10, "disagree": 0, "too_close_to_tell": 18}}, "PBE0-D3(BJ) against ωB97M-V": {"on_each_member's_sign": {"agree": 8, "disagree": 0}, "on_each_pair's_order": {"agree": 15, "disagree": 0, "too_close_to_tell": 13}, "mean_difference": 0.00625, "mean_absolute_difference_as_percent_of_the_mean_size": 0.6, "mean_absolute_difference_in_changes_between_members_as_percent_of_their_mean_size": 7.8}, "r²SCAN-D4 against ωB97M-V": {"on_each_member's_sign": {"agree": 8, "disagree": 0}, "on_each_pair's_order": {"agree": 12, "disagree": 0, "too_close_to_tell": 16}, "mean_difference": -0.0175, "mean_absolute_difference_as_percent_of_the_mean_size": 1.6, "mean_absolute_difference_in_changes_between_members_as_percent_of_their_mean_size": 31.3}, "B2GP-PLYP-D3(BJ) against ωB97M-V": {"on_each_member's_sign": {"agree": 8, "disagree": 0}, "on_each_pair's_order": {"agree": 12, "disagree": 0, "too_close_to_tell": 16}, "mean_difference": -0.00625, "mean_absolute_difference_as_percent_of_the_mean_size": 0.6, "mean_absolute_difference_in_changes_between_members_as_percent_of_their_mean_size": 12.0}, "CCSD(T) against ωB97M-V": {"on_each_member's_sign": {"agree": 8, "disagree": 0}, "on_each_pair's_order": {"agree": 11, "disagree": 0, "too_close_to_tell": 17}, "mean_difference": -0.005, "mean_absolute_difference_as_percent_of_the_mean_size": 1.4, "mean_absolute_difference_in_changes_between_members_as_percent_of_their_mean_size": 33.3}}}]}